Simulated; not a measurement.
{"formula": "RbNaCuBr4", "space_group": "P-1", "property": "refractive index and optical absorption", "method": {"name": "r²SCAN+rVV10 by independent particles, moved to HSE06's gap, without excitons, local fields, phonons or spin–orbit coupling", "program": "dft", "known_error": "We have no test on magnets, and in our tests on 54 other crystals with direct gaps over 1.2 eV, it missed the refractive index measured below the gap by 3% on average."}, "notes": ["The onsets share the error of HSE06's gap. In our tests on 44 magnetic insulators of 3d metals, HSE06 missed the measured gap, mostly an edge of absorption, by 0.7 eV on average, and was usually too wide.", "The remaining notes are on the crystal's structure and ground state.", "Without a U, the gap in r²SCAN+rVV10 of a compound with moments on an open d shell can be several times too narrow.", "r²SCAN+rVV10 can choose the wrong magnetic order, or give one to a crystal that really has none."], "caution": "Some of these results are doubtful; see the notes after them.", "values": {"refractive_index_at_long_wavelengths": 2.02, "electronic_permittivity": 4.07, "refractive_index_at_589_nm": 2.21, "refractive_index_at_589_nm_by_polarisation": {"at 26° from c": 1.66, "at 44° from b": 1.91, "nearly perpendicular to the bc plane": 2.86}, "birefringence_at_long_wavelengths": 0.514, "birefringence_at_589_nm": 1.2, "abbe_number": null, "onset_of_direct_absorption_at_1_per_μm_eV": 1.85, "onset_above_band_gap_eV": 0.03, "onset_of_direct_absorption_at_10_per_μm_eV": 1.94, "direct_absorption_at_589_nm_per_μm": 7.8, "efficiency_of_an_ideal_solar_cell_0.5_μm_thick_by_direct_absorption_percent": 25.4}, "structure": {"cell": {"a": 6.841, "b": 7.015, "c": 9.117, "alpha": 72.18, "beta": 89.96, "gamma": 88.64}, "sites": [["Rb", "2i", 0.2488, 0.2529, 0.4397], ["Na", "2i", 0.2323, 0.254, 0.9347], ["Cu", "2i", 0.2562, 0.7842, 0.8259], ["Br", "2i", 0.0059, 0.9816, 0.2233], ["Br", "2i", 0.2447, 0.5618, 0.0825], ["Br", "2i", 0.2541, 0.5985, 0.639], ["Br", "2i", 0.4955, 0.9799, 0.2207]], "relaxed_in": "r²SCAN+rVV10", "starting_structure": "a calculated one from the Alexandria database"}, "ground_state": {"method": "r²SCAN+rVV10", "program": "dft", "energy_above_hull_meV_per_atom": 61, "magnetic_order": "antiferromagnetic"}, "notes_on_the_results": {"notes": ["Every transition is moved up by 1.45 eV, which makes the least direct gap 1.85 eV, as in HSE06. The band gap in HSE06 is 1.81 eV, and without phonons nothing is absorbed between the two.", "The transition across r²SCAN+rVV10's least direct gap is weak: its Kane energy 2|p|²/m is 0.01 eV, as a mean over polarisations. No transition at that point up to 3.0 eV higher has a mean Kane energy of 1 eV. But absorption is strong just above that gap, so the transition across the least direct gap doesn't describe the edge.", "The polarisations' onsets lie close together: their spread, from where one reaches 1 per μm to where all do, is 0.05 eV.", "Up to 9 eV, the mean ε₂, smoothed by 0.1 eV, has 5 peaks, of which the lowest in energy and the most prominent are 6.9 at 2.5 eV, 0.67 at 4.8 eV, 0.70 at 5.6 eV and 1.8 at 7.6 eV.", "Light of 589 nm lies above the direct gap, so the index there is the real part of a complex one, which we haven't tested and which can change fast with the wavelength. The mean index doesn't rise from 656 nm to 486, where it is 2.77 and 1.73, so it has no Abbe number.", "Sunlight (AM1.5G) offers 19.3 mA/cm² above the band gap of 1.81 eV, of which a film 500 nm thick on a mirror, with no reflection at its front, absorbs 18.2. With only the radiative loss of a perfect absorber with that gap, a film's efficiency would be 25.4%. That is as uncertain as the absorption near the edge.", "The shift exceeds the gap that it corrects, so the strength of the absorption near the edge is uncertain. Where that absorption is strong, the index is uncertain too, even at long wavelengths. In a magnet one shift for all transitions is crude, and those within an ion's own shell, which colour many such crystals, are missing.", "The remaining notes are on the crystal's structure and ground state.", "The crystal's relaxation began in space group P2_1/m with 14 atoms in the primitive cell, and didn't keep that symmetry."]}, "run_times": {"this_property": ["HSE06 single point with band energies (28 atoms, 12 k-points, bands at 8 k-points, spin-polarised): 88 s on 32 vCPUs (Intel Xeon).", "r²SCAN+rVV10 single point with independent-particle optics (28 atoms, 48 k-points, 276 bands, k·p interpolation between the k-points, spin-polarised): 3.0 min on 16 vCPUs (Intel Xeon).", "r²SCAN+rVV10 single point with independent-particle optics (28 atoms, 48 k-points, 1 k-point for the optics, 36 empty bands, spin-polarised): 2.0 min on 16 vCPUs (Intel Xeon).", "Together these used 2.1 vCPU-hours."]}}